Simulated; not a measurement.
{"formula": "C11H9N5O8", "space_group": "Cc", "property": "Bader charges", "method": {"name": "r²SCAN+rVV10, with Bader's analysis of the density", "program": "our DFT code", "known_error": "In our tests on over 100 crystals, our DFT code's and VASP's mean charges of an element differed by 0.01 e in the median, and by about 0.3 e at most, in perchlorates, where our DFT code's match a calculation with all the electrons."}, "notes": ["Sites are numbered by element in the order of the structure's list, and are given only where an element's atoms differ by 0.05 e or more.", "A Bader charge is not an oxidation state: in a salt it's usually smaller, and in an alloy it also counts how the atoms share the space.", "Our own script averages the atoms' charges, and gives any maximum of the density on a bond between two like atoms of a non-metal or metalloid to those atoms."], "caution": "The crystal's structure or ground state is in some doubt; see the notes after the results.", "structure": {"cell": {"a": 9.894, "b": 8.835, "c": 14.152, "beta": 96.52}, "sites": [["C", "4a", 0, 0.0089, 0], ["C", "4a", 0.0009, 0.0811, 0.4194], ["C", "4a", 0.0563, 0.2231, 0.4277], ["C", "4a", 0.0575, 0.0399, 0.5892], ["C", "4a", 0.1137, 0.1827, 0.5981], ["C", "4a", 0.1145, 0.2876, 0.5181], ["C", "4a", 0.2629, 0.2455, 0.0372], ["C", "4a", 0.3054, 0.2992, 0.203], ["C", "4a", 0.328, 0.1032, 0.0538], ["C", "4a", 0.368, 0.1627, 0.2208], ["C", "4a", 0.3802, 0.0638, 0.1449], ["H", "4a", 0.0567, 0.0324, 0.151], ["H", "4a", 0.172, 0.3963, 0.9402], ["H", "4a", 0.2129, 0.4425, 0.1002], ["H", "4a", 0.2194, 0.2236, 0.8932], ["H", "4a", 0.2907, 0.3831, 0.2562], ["H", "4a", 0.3747, 0.0806, 0.4948], ["H", "4a", 0.4075, 0.1315, 0.2923], ["H", "4a", 0.4311, 0.0441, 0.6582], ["H", "4a", 0.4575, 0.4595, 0.8506], ["O", "4a", 0.0158, 0.2433, 0.265], ["O", "4a", 0.0815, 0.4447, 0.3429], ["O", "4a", 0.1597, 0.4185, 0.5248], ["O", "4a", 0.1738, 0.1324, 0.7573], ["O", "4a", 0.2177, 0.3555, 0.7062], ["O", "4a", 0.333, 0.017, 0.9759], ["O", "4a", 0.3797, 0.3093, 0.411], ["O", "4a", 0.447, 0.2582, 0.5581], ["N", "4a", 0.0512, 0.3097, 0.3402], ["N", "4a", 0.172, 0.2273, 0.6928], ["N", "4a", 0.2096, 0.2897, 0.9505], ["N", "4a", 0.2557, 0.3364, 0.113], ["N", "4a", 0.4385, 0.3452, 0.489]], "relaxed_in": "r²SCAN+rVV10", "starting_structure": "a measured one from the Crystallography Open Database"}, "values": {"mean_charges_e": {"C": 0.38, "H": 0.33, "O": -0.68, "N": -0.34}, "charges_of_unlike_sites_e": {"C1": 0.32, "C2": 0.06, "C3": 0.27, "C4": 0.03, "C5": 0.26, "C6": 1.04, "C7": 1.13, "C8": 0.43, "C9": 0.59, "C10": 0.04, "C11": -0.01, "H1": 0.18, "H2": 0.52, "H3": 0.56, "H4": 0.5, "H5": 0.14, "H6": 0.63, "H7": 0.12, "H8": 0.13, "H9": 0.17, "O1": -0.49, "O2": -0.49, "O3": -1.22, "O4": -0.52, "O5": -0.47, "O6": -1.19, "O7": -0.51, "O8": -0.53, "N1": 0.35, "N2": 0.35, "N3": -1.31, "N4": -1.37, "N5": 0.3}, "mean_basin_volumes_Å3": {"C": 8.7, "H": 4.0, "O": 15.6, "N": 9.9}}, "ground_state": {"method": "r²SCAN+rVV10", "program": "our DFT code", "energy_above_hull_meV_per_atom": 467, "magnetic_order": "none"}, "notes_on_the_results": {"notes": ["The remaining notes are on the crystal's structure and ground state.", "Its volume ends 8% smaller and its cell's a ends 7% shorter than in the measured structure from which it began. The calculation leaves out thermal and zero-point expansion.", "In our tests on crystals of molecules, so narrow a gap in r²SCAN+rVV10 was typically 25 to 40% narrower than HSE06's, which may itself be too narrow."]}, "run_times": {"this_property": ["Our DFT code, r²SCAN+rVV10 single point with Bader charges (66 atoms, 72 k-points): 60 s on 16 vCPUs (Intel Xeon)."]}}